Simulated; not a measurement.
{"formula": "ScSbSe3", "space_group": "R3m", "property": "point defect", "of": {"defect": "interstitial H"}, "method": {"name": "HSE06 supercell at one k-point, with the atoms held where r²SCAN+rVV10 left them after a search in PBEsol, and corrected for its size", "program": "VASP 6.6.1, with our DFT code for the band gap and the permittivities, and pydefect 0.10.1 for the correction", "known_error": "Hydrogen's levels were 0.09 eV from measured ones on average in eight semiconductors."}, "notes": ["Charges from +1 to −1 were calculated, in a supercell of 50 atoms whose images lie 10.4 Å apart. There, at one mean-value k-point, away from Γ, VASP relaxed eleven defect structures with PBEsol, and then, with r²SCAN+rVV10, the best at each charge that the defect held. A relaxation stops, often at its first step in the second functional, once it is predicted to gain under 4 meV more in the first or 8 meV in the second, and that gain is counted. One that runs out of steps may have up to 50 meV left. The size correction (after Kumagai and Oba) uses a static permittivity of 12 to 53 by axis.", "Only its likeliest places were calculated, so a lower one may have been missed. Only the nearest neighbours are listed, so longer bonds may be left out.", "The remaining notes are on the crystal's structure and ground state.", "Without spin–orbit coupling, a narrow gap in r²SCAN+rVV10 of a compound of Sb, Te, Hg or Tl can be too wide as well as too narrow.", "With spin–orbit coupling a gap in r²SCAN+rVV10 is usually too narrow, so it needn't be nearer the real one than the gap without."], "caution": "Some of these results are doubtful; see the notes after them.", "structure": {"cell": {"a": 3.935, "c": 28.501}, "sites": [["Sc", "3a", 0, 0, 0], ["Sb", "3a", 0, 0, 0.2031], ["Se", "3a", 0, 0, 0.38], ["Se", "3a", 0, 0, 0.6077], ["Se", "3a", 0, 0, 0.8157]], "relaxed_in": "r²SCAN+rVV10", "starting_structure": "a calculated one, made by putting other elements into a structure from the Materials Project or the Crystallography Open Database and relaxing it with the learned potential PET-OMat"}, "values": {"host_band_gap_eV": 1.24}, "ground_state": {"method": "r²SCAN+rVV10", "program": "our DFT code", "energy_above_hull_meV_per_atom": 41, "magnetic_order": "none"}, "notes_on_the_results": {"notes": ["VASP then ran HSE06 on two of the defect's structures and on the perfect cell, with the atoms held. Those are the states that were stable in r²SCAN or might become so, and the hybrid hasn't tested any other charge. The valence-band top is the perfect cell's highest level, moved by r²SCAN's step from its k-point to the true top, and the gap of 1.2 eV is HSE06's by our DFT code. These values leave out spin–orbit coupling, which narrows the ground state's gap by 0.26 eV.", "As the Fermi level rises through the gap, the defect's charge seems to go from +1 to −1. (+1/−1) isn't settled: at a charge of 0, the search for a trapped electron found only one that has at most a quarter of its orbital on any one atom, and whose depth this method can't give. Whatever that state's energy, the charges +1 and −1 cross 0.92 eV above the valence-band top and 0.32 eV below the conduction-band bottom, so the donor level is at least that deep. The charge of −1 may not be stable at all, since the state at a charge of 0 may lie lower.", "Counting from the valence-band top, the study from r²SCAN+rVV10's energies, in the same gap, has (+1/−1) unsettled at 0.73 eV.", "At a charge of +1, it has 1 Se at 1.48 Å. At a charge of −1, it has 3 Sc at 2.07 Å and 1 Se at 2.40 Å.", "The remaining notes are on the crystal's structure and ground state.", "Another structure of this formula, one from Alexandria in space group P2_1/m, lies 14 meV per atom below the crystal."]}, "run_times": {"this_property": ["Our DFT code, r²SCAN single point, 2 runs (5 atoms): 6 s (100 k-points) and 7 s (392 k-points) on 4 vCPUs (AMD EPYC).", "Our DFT code, r²SCAN single point with band energies, 4 runs (5 atoms, 100 k-points): from 7 s (bands at 60 k-points) to 9 s (bands at 19 k-points) on 4 vCPUs (AMD EPYC), summing to 31 s.", "Our DFT code, HSE06 single point with band energies (5 atoms, 121 k-points, bands at 3 k-points): 56 s on 16 vCPUs (AMD EPYC).", "Our DFT code, r²SCAN single point with band energies (5 atoms, 169 k-points, bands at 4 k-points): 7 s on 4 vCPUs (AMD EPYC).", "Our DFT code, r²SCAN DFPT Γ-point phonons, permittivity and Born charges with their ground state (5 atoms, 242 k-points, further k-points of its own for the field's response): 38 s on 16 vCPUs (AMD EPYC).", "pydefect, finite-size charge corrections, 16 runs: 2 to 4 s each on 4 vCPUs (Intel Xeon), summing to 42 s.", "Its runs, timed or not, include those on the perfect crystal, and the semilocal search for the defect's structures."]}}